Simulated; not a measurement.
{"formula": "Cu2HgSiTe3S", "space_group": "Cm", "property": "Seebeck coefficient against doping and temperature", "of": {"carriers": "electrons"}, "method": {"name": "Boltzmann equation at a constant relaxation time, on r²SCAN's bands with spin–orbit coupling and without rVV10", "program": "The DFT code and BoltzTraP2 26.3.1", "known_error": "In our tests on 18 doped crystals with gaps under 1 eV in r²SCAN, it missed 76 measured coefficients by 24 μV/K in the median, and nine in ten by under 100."}, "notes": ["BoltzTraP2 interpolated the bands from 448 k-points that symmetry leaves distinct, and misses further points near the edges by about 2 meV.", "The undoped values hang on the gap, and the coefficient above all on the assumption that electrons and holes have the same relaxation time.", "Each mass is that of one parabolic band with as many electrons and the same conductivity or Seebeck coefficient. Those are of the electrons alone, and count the undoped crystal's own among them.", "The values without an axis are for grains of all orientations side by side. In so low a symmetry the axes are the conductivity's principal ones, which are found anew at each doping and temperature.", "While one sign of carrier conducts, the coefficient depends on how the relaxation time changes with energy, and not on its length. The second set of values has scattering in proportion to the density of states, which in doped crystals missed measurements by more, nearly always falling short, and sometimes had the wrong sign.", "Doping only moves the Fermi level in the static crystal's bands, which is crude at 10²¹ per cm³. Phonon drag and polarons are left out, and whether the crystal can be so doped or so heated isn't calculated.", "The remaining notes are on the crystal's structure and ground state.", "r²SCAN+rVV10 puts Cu's and Ag's filled d levels too high, so such a compound's gap is typically 0.6 to 1.1 eV too narrow, and can close."], "caution": "Some of these results are doubtful; see the notes after them.", "structure": {"cell": {"a": 8.411, "b": 8.466, "c": 7.002, "beta": 125.91}, "sites": [["Cu", "4b", 0, 0.2233, 0], ["Hg", "2a", 0.5018, 0, 0.4775], ["Si", "2a", 0.0093, 0, 0.455], ["Te", "2a", 0.6353, 0, 0.1895], ["Te", "4b", 0.1296, 0.2261, 0.7465], ["S", "2a", 0.0992, 0, 0.2227]], "relaxed_in": "r²SCAN+rVV10", "starting_structure": "a calculated one from the Open Quantum Materials Database"}, "values": {"net_doping_per_cm3": [1e+18, 1e+19, 1e+20, 1e+21], "seebeck_coefficient_microvolt_per_K": {"300 K": [-271, -117, -44, null], "600 K": [-121, -190, -90, null], "900 K": [-85, -151, -134, null]}, "seebeck_coefficient_with_scattering_by_density_of_states_microvolt_per_K": {"300 K": [-223, -67, -9, null], "600 K": [-178, -125, -21, null], "900 K": [-141, -131, -41, null]}, "seebeck_coefficient_by_axis_microvolt_per_K": {"best conducting": {"300 K": [-270, -110, -47, null], "600 K": [-64, -188, -95, null], "900 K": [-52, -146, -140, null]}, "second": {"300 K": [-277, -122, -41, null], "600 K": [-186, -195, -89, null], "900 K": [-132, -175, -137, null]}, "third": {"300 K": [-264, -121, -42, null], "600 K": [-118, -181, -83, null], "900 K": [-69, -114, -115, null]}}, "conductivity_over_relaxation_time_1e18_per_ohm_m_s": {"300 K": [0.15, 1.4, 11, null], "600 K": [0.5, 1.3, 10, null], "900 K": [1.6, 2.0, 9.7, null]}, "conductivity_over_relaxation_time_by_axis_1e18_per_ohm_m_s": {"best conducting": {"300 K": [0.21, 1.8, 14, null], "600 K": [0.63, 1.7, 13, null], "900 K": [2.1, 2.6, 13, null]}, "second": {"300 K": [0.17, 1.6, 12, null], "600 K": [0.56, 1.6, 12, null], "900 K": [1.7, 2.3, 11, null]}, "third": {"300 K": [0.08, 0.73, 6.2, null], "600 K": [0.3, 0.75, 5.8, null], "900 K": [0.98, 1.2, 5.2, null]}}, "undoped_seebeck_coefficient_microvolt_per_K": {"300 K": -85, "600 K": -75, "900 K": -74}, "undoped_seebeck_coefficient_with_scattering_by_density_of_states_microvolt_per_K": {"300 K": -248, "600 K": -174, "900 K": -141}, "undoped_seebeck_coefficient_by_axis_microvolt_per_K": {"best conducting": {"300 K": 96, "600 K": 9, "900 K": -37}, "second": {"300 K": -243, "600 K": -159, "900 K": -125}, "third": {"300 K": -212, "600 K": -108, "900 K": -64}}, "undoped_conductivity_over_relaxation_time_1e18_per_ohm_m_s": {"300 K": 0.03, "600 K": 0.46, "900 K": 1.6}, "undoped_conductivity_over_relaxation_time_by_axis_1e18_per_ohm_m_s": {"best conducting": {"300 K": 0.041, "600 K": 0.61, "900 K": 2.1}, "second": {"300 K": 0.033, "600 K": 0.49, "900 K": 1.7}, "third": {"300 K": 0.017, "600 K": 0.28, "900 K": 0.97}}, "undoped_carriers_of_each_sign_per_cm3": {"300 K": 1.3e+17, "600 K": 2.4e+18, "900 K": 9.7e+18}, "fermi_level_above_the_conduction_band_bottom_eV": {"300 K": [-0.02, 0.07, 0.29, null], "600 K": [-0.04, 0.04, 0.27, null], "900 K": [-0.02, 0.02, 0.24, null]}, "conductivity_mass_in_electron_masses": {"300 K": [0.19, 0.21, 0.26, null], "600 K": [0.21, 0.22, 0.27, null], "900 K": [0.25, 0.25, 0.29, null]}, "seebeck_mass_in_electron_masses": {"300 K": [0.19, 0.2, 0.32, null], "600 K": [0.22, 0.24, 0.34, null], "900 K": [0.28, 0.29, 0.38, null]}, "highest_power_factor_over_relaxation_time_1e10_W_per_m_K2_s": {"300 K": 3.2, "600 K": 12, "900 K": 25}, "doping_at_that_power_factor_per_cm3": {"300 K": 4e+20, "600 K": 4e+20, "900 K": 4e+20}, "seebeck_coefficient_at_that_power_factor_microvolt_per_K": {"300 K": -33, "600 K": -62, "900 K": -87}, "with_a_coefficient_of_at_least_100_microvolt_per_K": {"highest_power_factor_over_relaxation_time_1e10_W_per_m_K2_s": {"300 K": 1.9, "600 K": 8.0, "900 K": 23}, "doping_at_that_power_factor_per_cm3": {"300 K": 1e+19, "600 K": 7e+19, "900 K": 3e+20}, "seebeck_coefficient_at_that_power_factor_microvolt_per_K": {"300 K": -100, "600 K": -101, "900 K": -100}}, "gap_of_these_bands_eV": 0.17}, "ground_state": {"method": "r²SCAN+rVV10", "program": "dft", "energy_above_hull_meV_per_atom": 45, "magnetic_order": "none"}, "notes_on_the_results": {"notes": ["The undoped crystal's own electrons and holes change the coefficient by 10 μV/K or more up to 10¹⁹ per cm³ at 600 K and up to 10¹⁹ at 900 K, and the second set's often at heavier doping and lower temperature too. Those values hang on the gap, and on giving electrons and holes the same relaxation time. r²SCAN usually makes a gap too narrow. HSE06 gives these bands a gap of 0.70 eV.", "The bands have a gap of 0.17 eV, against a gap of 0.24 eV without spin–orbit coupling.", "Within 0.3 eV of their bottom, the conduction bands have minima at the zone-boundary point k = (1, 0, −0.5) (one valley) and at Γ (one valley, 0.15 eV higher). Here k is in the reciprocal axes of the conventional cell. Valleys with a barrier of under 15 meV between them count as one.", "A null Seebeck coefficient at one doping is where the Fermi level would lie over 0.5 eV beyond the gap, which wasn't calculated.", "The highest power factor is sought among the dopings of 10¹⁷ to 10²¹ per cm³ that give the coefficient the carriers' own sign, and leave the Fermi level within 0.5 eV of the gap. At 300, 600 and 900 K it is still rising at one of those limits. At 300, 600 and 900 K its coefficient is under 100 μV/K in size, so the carriers' own conduction of heat would leave a poor thermoelectric."]}, "run_times": {"this_property": ["r²SCAN single point, 2 runs (8 atoms): 10 s (48 k-points) and 29 s (200 k-points) on 4 vCPUs (AMD EPYC).", "r²SCAN single point with band energies (8 atoms, 120 k-points, bands at 172 k-points): 16 s on 16 vCPUs (AMD EPYC).", "r²SCAN single point with band energies (8 atoms, 120 k-points, bands at 10 k-points): 18 s on 4 vCPUs (AMD EPYC).", "r²SCAN+SOC single point with band energies, 4 runs (8 atoms, 100 k-points): from 49 s (bands at 63 k-points) to 99 s (bands at 176 k-points) on 16 vCPUs (Intel Xeon), summing to 5.1 min.", "BoltzTraP2, band interpolation and Boltzmann transport (8 atoms, 10 bands, 448 irreducible k-points): 21 s on 4 vCPUs (AMD EPYC).", "BoltzTraP2, band interpolation and search for valleys (8 atoms, 10 bands, 448 irreducible k-points): 18 s on 4 vCPUs (AMD EPYC).", "Together these used 93 vCPU-minutes."]}}